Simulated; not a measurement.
{"formula": "Sc2AgAl", "space_group": "P4/mmm", "property": "orbital make-up of the electronic states", "method": {"name": "r²SCAN, with Löwdin's projections of the states", "program": "our DFT code", "known_error": "In our tests on 61 crystals, our DFT code and VASP agreed within 0.05 eV on a centre and 1 point on a share nine times in ten, but another choice of orbitals often changes a share by 10 to 60% of itself, and typically moves a centre by 0.1 eV, or by 0.3 for an early metal's d and 0.7 for a metal's p."}, "notes": ["Our DFT code projects the states on free atoms' orbitals, made orthogonal by Löwdin's method, and our own script averages over energy, so counts and shares are approximate.", "A shell's centre is the mean energy of the middle 80% of its filled states, over all its element's atoms, and its marks are the means around their 10% and 90% points. Its count includes its share of the bonds, so a formally empty shell has one too.", "Energies are from the Fermi level, and states are counted down to −12 eV, or −17 for Sc 3d and Al 3p. A shell may have gaps between its marks, so its centre is a mean and needn't be a level. Weight in a distant band can pull a mark far out, and the centre too.", "Densities of states are of both spins, and are converged to about 5%, except beside narrow peaks and in dips. Those at the Fermi level are averaged over about 0.1 eV, so beside a steep edge they take in its tail.", "The rest of the states lies in shells that aren't named, such as most elements' outer s, or in no orbital, as between the atoms. Most metals' empty p shells aren't projected on, so their neighbours' counts and shares take in part of that weight.", "The d shell of Sc is wide enough to take in part of the neighbours' states, so its weight in the filled states and at the Fermi level can be too high."], "values": {"filled_shells": {"Sc 3d": {"electrons_per_atom": 1.9, "centre_eV": -1.73, "lower_mark_eV": -5.0, "upper_mark_eV": -0.2}, "Ag 4d": {"electrons_per_atom": 9.7, "centre_eV": -5.36, "lower_mark_eV": -5.8, "upper_mark_eV": -4.7}, "Al 3p": {"electrons_per_atom": 2.6, "centre_eV": -2.4, "lower_mark_eV": -5.5, "upper_mark_eV": -0.7}}, "states_at_the_fermi_level_per_eV_per_atom": 0.57, "mean_states_per_eV_per_atom_in_ranges_from_the_fermi_level": {"−1.5 to 0 eV": 0.58, "−0.3 to 0 eV": 0.62, "0 to 0.3 eV": 0.68, "0 to 1.5 eV": 1.05}, "shares_at_the_fermi_level_percent": {"Sc 3d": 71, "Al 3p": 10, "Ag 4d": 3, "the rest": 15}, "states_at_the_fermi_level_per_eV_per_atom_of_its_element": {"Sc 3d": 0.81, "Ag 4d": 0.077, "Al 3p": 0.23}}, "structure": {"cell": {"a": 3.324, "c": 7.136}, "sites": [["Sc", "2g", 0, 0, 0.2485], ["Ag", "1c", 0.5, 0.5, 0], ["Al", "1d", 0.5, 0.5, 0.5]], "relaxed_in": "r²SCAN", "starting_structure": "a calculated one from the Alexandria database"}, "ground_state": {"method": "r²SCAN", "program": "our DFT code", "energy_above_hull_meV_per_atom": 2, "magnetic_order": "none"}, "notes_on_the_results": {"notes": ["Within 1.5 eV of the Fermi level the density of states, per eV and atom and averaged over about 0.1 eV, is highest (1.52) at +1.15 eV. Within 1.5 eV of the Fermi level it is lowest (0.48) at −1.20 eV."]}, "run_times": {"this_property": ["Our DFT code, r²SCAN single point with density of states (4 atoms, 605 k-points, 3,600-point k-mesh for the density of states): 15 s on 4 vCPUs (AMD EPYC)."]}}